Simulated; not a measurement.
{"formula": "RbAmGeS4", "space_group": "P2_1", "property": "magnetic ground state among collinear orders", "method": {"name": "r²SCAN+rVV10", "program": "dft", "known_error": "On compounds of Ce, Yb and the actinides in our tests, it told rightly whether a magnet has a net moment or is an antiferromagnet in 29 of 41, and gave moments to 30 of 43 that have no magnetic order."}, "notes": ["The moments are spins alone, and a site's is that within a sphere whose radius is about 0.4 of its atom's shortest bond.", "A label such as S1 counts that element's sites, in the structure's order.", "The values with spin–orbit coupling rest on a further run, with no atom moved and the spins started along c. All the others leave it out.", "Nearly all the compounds of Am from which the hull is built are copies of like elements' compounds, so a missing competing phase is likelier than usual.", "A partly filled 5f shell has several states in r²SCAN, and a calculation can end in one that is up to 0.1 eV per atom above the lowest, with another gap and another ranking of the magnetic orders. In our tests against measurement, r²SCAN bound trivalent americium too weakly, by about 0.8 eV for each Am atom, and tetravalent by 0.4. So it can make americium divalent where it really isn't.", "The moments on americium are the spins alone, without the orbital moment. In trivalent americium, the usual kind, the orbital moment cancels the spin, so americium may really have no moment.", "r²SCAN puts the filled 5f levels of americium too high and the empty ones too low, so the real gap may be much wider than r²SCAN's.", "The ground state's two gaps alone don't show whether spin–orbit coupling has inverted the bands.", "With spin–orbit coupling a gap in r²SCAN+rVV10 is usually too narrow, unless the bands are inverted, so it needn't be nearer the real one than the gap without."], "caution": "Some of these results are doubtful; see the notes after them.", "structure": {"cell": {"a": 6.572, "b": 6.738, "c": 8.867, "beta": 108.28}, "sites": [["Rb", "2a", 0.2368, 0, 0.4371], ["Am", "2a", 0.2645, 0.0313, 0.9452], ["Ge", "2a", 0.286, 0.4855, 0.1763], ["S", "2a", 0.0709, 0.4269, 0.9324], ["S", "2a", 0.091, 0.4841, 0.3359], ["S", "2a", 0.4682, 0.7487, 0.7818], ["S", "2a", 0.4816, 0.7579, 0.2001]], "relaxed_in": "r²SCAN+rVV10", "starting_structure": "a guess, made by putting other elements into another crystal's structure, with its cell estimated from like compounds, by learned potentials and a fit to DFT's volumes"}, "values": {"magnetic_order": "ferromagnetic", "kind_of_order_is_decided_in_this_method": false, "net_moment_μB_per_formula_unit": 6.0, "magnetisation_T": 0.38, "site_moments_μB": {"Am": 5.88, "S1": -0.04, "S3": -0.04, "S4": -0.04}, "with_spin_orbit": {"sizes_of_spin_moments_μB": {"Am": 5.69}, "net_spin_moment_μB_per_formula_unit": 5.85}, "without_it_on_the_same_k_points": {"sizes_of_spin_moments_μB": {"Am": 5.88}, "net_spin_moment_μB_per_formula_unit": 6.0}, "list_of_orders": [{"order": "parallel spins", "energy_meV_per_magnetic_atom": 0}, {"order": "spins opposed in none of the Am–Am pairs at 4.47 Å, none at 5.15 Å and all at 8.28 Å", "energy_meV_per_magnetic_atom": 0.3}, {"order": "spins opposed in 1/4 of the Am–Am pairs at 4.47 Å, 1/4 at 5.15 Å and 1/4 at 8.28 Å", "energy_meV_per_magnetic_atom": 3.7}, {"order": "spins opposed in none of the Am–Am pairs at 4.47 Å, all at 5.15 Å and none at 8.28 Å", "energy_meV_per_magnetic_atom": 6.0}, {"order": "spins opposed in all of the Am–Am pairs at 4.47 Å, none at 5.15 Å and none at 8.28 Å", "energy_meV_per_magnetic_atom": 7.4}]}, "ground_state": {"method": "r²SCAN+rVV10", "program": "dft", "energy_above_hull_meV_per_atom": 0}, "notes_on_the_results": {"notes": ["By their coarse meshes of k-points, the list's energies can be several meV off.", "The magnetic order is undecided, since the lowest states are too close to rank with confidence. One of them has opposed spins and no net moment, and the values are for another.", "This is the lowest state found from 11 collinear starts. The list's distances and energies, per Am, are from rougher runs with fewer k-points, on the structure relaxed from parallel spins. With the full k-points, and relaxed only where that promised a gain, the best other state lies 0.3 meV per Am higher. In the rougher runs, an opposed order at +3.7 meV per Am has a gap in r²SCAN+rVV10 that is 0.08 eV wider than parallel spins'. The list leaves out further states, from +6.0 up."]}}